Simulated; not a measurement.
{"formula": "Rb2ZrBi2", "space_group": "Ibam", "property": "electric field gradients and quadrupole couplings", "method": {"name": "r²SCAN+rVV10", "program": "dft", "known_error": "In our tests on 74 crystals, 83 quadrupole couplings of various elements lay typically 10% from the measured ones, and within 25% four times in five, though small ones can be far off."}, "notes": ["The gradients are for atoms at rest. Vzz is the tensor's principal value of largest size. A coupling is the size of eQVzz/h, for the isotope's tabulated quadrupole moment Q (Stone, IAEA, INDC(NDS)-0833, 2021, and for Bi arXiv:2503.19488). The gradients are calculated with harder PAW data than usual, which can change the gradients at elements other than Bi by about a tenth.", "Spin–orbit coupling is left out, which can move the gradients at and beside Bi. In our tests it moved some heavy elements' by next to nothing, and Bi's in Bi₂Se₃ by over half.", "The remaining notes are on the crystal's structure and ground state.", "The ground state's two gaps alone don't show whether spin–orbit coupling has inverted the bands.", "Without spin–orbit coupling, the gap in r²SCAN+rVV10 of a compound of Pb, Bi or Po can be far wider than the real one, as it is in PbTe and Bi₂Te₃."], "structure": {"cell": {"a": 7.999, "b": 15.132, "c": 7.361}, "sites": [["Rb", "8j", 0.1581, 0.3502, 0], ["Zr", "4a", 0, 0, 0.25], ["Bi", "8j", 0.1932, 0.1051, 0]], "relaxed_in": "r²SCAN+rVV10", "starting_structure": "a calculated one from the Alexandria database"}, "values": {"sites": {"Rb": {"Vzz_1e21_V_per_m2": -1.53, "asymmetry": 0.77, "isotope": "87Rb", "quadrupole_coupling_size_MHz": 4.94, "highest_NQR_line_MHz": 2.7}, "Zr": {"Vzz_1e21_V_per_m2": -6.54, "asymmetry": 0.03, "isotope": "91Zr", "quadrupole_coupling_size_MHz": 27.8, "highest_NQR_line_MHz": 8.35}, "Bi": {"Vzz_1e21_V_per_m2": 36.8, "asymmetry": 0.17, "Vzz_axis": "at 89° to its shortest bond (to Zr)", "isotope": "209Bi", "quadrupole_coupling_size_MHz": 376, "highest_NQR_line_MHz": 62.5}}}, "ground_state": {"method": "r²SCAN+rVV10", "program": "dft", "energy_above_hull_meV_per_atom": 15, "magnetic_order": "none"}, "notes_on_the_results": {"notes": ["By Löwdin's projections, Bi's p orbital along the axis of Vzz holds 1.37 electrons, and the two across it 1.40 each on average. These counts move charge from anions to cations, so they compare only between sites with like neighbours, and to about 0.03 electron. In our tests an imbalance of under 0.2 electron followed the gradient poorly."]}, "run_times": {"this_property": ["r²SCAN+rVV10 single point with electric field gradients (10 atoms, 96 k-points, 800 eV cutoff): 2.0 min on 4 vCPUs (Intel Xeon).", "r²SCAN+rVV10 single point (10 atoms, 96 k-points): 43 s on 4 vCPUs (Intel Xeon).", "Together these used 11 vCPU-minutes."]}}